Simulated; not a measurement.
{"formula": "C10H12ClN3O3S", "space_group": "Cc", "property": "orbital make-up of the electronic states", "method": {"name": "r²SCAN+rVV10, with Löwdin's projections of the states", "program": "our DFT code", "known_error": "In our tests on 61 crystals, our DFT code and VASP agreed within 0.05 eV on a centre and 1 point on a share nine times in ten, but another choice of orbitals often changes a share by 10 to 60% of itself, and typically moves a centre by 0.1 eV, or by 0.3 for an early metal's d and 0.7 for a metal's p."}, "notes": ["Our DFT code projects the states on free atoms' orbitals, made orthogonal by Löwdin's method, and our own script averages over energy, so counts and shares are approximate.", "A shell's centre is the mean energy of the middle 80% of its filled states, over all its element's atoms, and its marks are the means around their 10% and 90% points. Its count includes its share of the bonds, so a formally empty shell has one too.", "Energies are from the valence-band top, and states are counted down to −12 eV. A shell may have gaps between its marks, so its centre is a mean and needn't be a level. Weight in a distant band can pull a mark far out, and the centre too.", "The shares of the highest filled and the lowest empty state are means over any states that are degenerate with them. Those within 0.3 eV can differ, since a flatter band nearby can outweigh that state.", "The rest of the states lies in shells that aren't named, such as most elements' outer s, or in no orbital, as between the atoms.", "The remaining notes are on the crystal's structure and ground state.", "In a crystal of molecules, the gap in r²SCAN+rVV10 was typically 35 to 45% narrower than by G₀W₀ in our tests."], "caution": "Some of these results are doubtful; see the notes after them.", "structure": {"cell": {"a": 8.343, "b": 15.532, "c": 10.253, "beta": 112.9}, "sites": [["C", "4a", 0, 0.004, 0], ["C", "4a", 0.0149, 0.1409, 0.3436], ["C", "4a", 0.1366, 0.0539, 0.5567], ["C", "4a", 0.1424, 0.1258, 0.4774], ["C", "4a", 0.2958, 0.2053, 0.9272], ["C", "4a", 0.3288, 0.2151, 0.0784], ["C", "4a", 0.3698, 0.1583, 0.1879], ["C", "4a", 0.3827, 0.21, 0.3048], ["C", "4a", 0.3729, 0.4887, 0.8662], ["C", "4a", 0.3781, 0.4167, 0.7876], ["H", "4a", -0.0211, 0.3814, 0.9577], ["H", "4a", 0.02, 0.1979, 0.2845], ["H", "4a", 0.1524, 0.4668, 0.2039], ["H", "4a", 0.1508, 0.4533, 0.3668], ["H", "4a", 0.2118, 0.1499, 0.8832], ["H", "4a", 0.2372, 0.044, 0.6611], ["H", "4a", 0.2351, 0.2631, 0.8685], ["H", "4a", 0.2742, 0.3875, 0.3084], ["H", "4a", 0.2763, 0.4055, 0.6842], ["H", "4a", 0.4176, 0.1932, 0.9144], ["H", "4a", 0.3887, 0.0899, 0.1853], ["H", "4a", 0.4924, 0.4393, 0.559], ["O", "4a", 0.2557, 0.2848, 0.5176], ["O", "4a", 0.3189, 0.295, 0.1256], ["O", "4a", 0.432, 0.1696, 0.6809], ["N", "4a", 0.2294, 0.4512, 0.308], ["N", "4a", 0.3546, 0.292, 0.2703], ["N", "4a", 0.4327, 0.1815, 0.4433], ["S", "4a", 0.3196, 0.1979, 0.5418], ["Cl", "4a", 0.0143, 0.489, 0.4866]], "relaxed_in": "r²SCAN+rVV10", "starting_structure": "a measured one from the Crystallography Open Database"}, "values": {"filled_shells": {"C 2p": {"electrons_per_atom": 2.8, "centre_eV": -4.48, "lower_mark_eV": -9.1, "upper_mark_eV": -0.7}, "H 1s": {"electrons_per_atom": 0.6, "centre_eV": -5.66, "lower_mark_eV": -9.0, "upper_mark_eV": -2.9}, "O 2p": {"electrons_per_atom": 4.5, "centre_eV": -3.72, "lower_mark_eV": -7.6, "upper_mark_eV": -1.7}, "N 2p": {"electrons_per_atom": 3.8, "centre_eV": -5.39, "lower_mark_eV": -9.6, "upper_mark_eV": -0.4}, "S 3p": {"electrons_per_atom": 1.6, "centre_eV": -7.35, "lower_mark_eV": -10.7, "upper_mark_eV": -3.9}, "Cl 3p": {"electrons_per_atom": 5.7, "centre_eV": -0.62, "lower_mark_eV": -1.4, "upper_mark_eV": -0.4}}, "shares_within_0.3_eV_of_the_valence_band_top_percent": {"N 2p": 46, "C 2p": 36, "Cl 3p": 8, "O 2p": 6, "H 1s": 2, "the rest": 2}, "shares_within_0.3_eV_of_the_conduction_band_bottom_percent": {"C 2p": 75, "N 2p": 6, "O 2p": 5, "S 3p": 5, "H 1s": 2, "the rest": 7}, "shares_of_the_highest_filled_state_percent": {"N 2p": 53, "C 2p": 30, "O 2p": 9, "Cl 3p": 4, "H 1s": 2, "S 3p": 1, "the rest": 2}, "shares_of_the_lowest_empty_state_percent": {"C 2p": 73, "N 2p": 7, "O 2p": 5, "S 3p": 5, "H 1s": 2, "the rest": 7}}, "ground_state": {"method": "r²SCAN+rVV10", "program": "our DFT code", "energy_above_hull_meV_per_atom": 281, "magnetic_order": "none"}, "notes_on_the_results": {"notes": ["What a shell has below the lowest energy that is counted, as in the 2s bands of N, O and F, is left out, so its count can be short. That limit may run through a band here, so the marks and centres of S 3p may depend on it.", "The remaining notes are on the crystal's structure and ground state.", "Its volume ends 7% smaller than in the measured structure from which it began. The calculation leaves out thermal and zero-point expansion."]}, "run_times": {"this_property": ["Our DFT code, r²SCAN+rVV10 single point with density of states (60 atoms, 48 k-points, 384-point k-mesh for the density of states): 5.1 min on 16 vCPUs (Intel Xeon)."]}}